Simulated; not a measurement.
{"series": "A metal's adatom takes a ligand from the terrace and desorbs (the metal and its face: Al on NiAl(110); the element that it takes: Cl; its other ligands, which are O atoms: 0; the atoms of that element on the cell's terrace: 1)", "what_changes": "the atoms of that element that it already has", "about": "These values are gathered from the members' own records, and the series may have further members that aren't given here. A pair of members is compared in the methods that have both. The methods disagree on it if two put it in opposite orders, each by more than any stated margin, and it's otherwise too close to tell if one is within that margin. Signs are counted likewise. A percentage is null where the mean size is within the margin. Agreement between methods doesn't show that they're right.", "quantities": [{"quantity": "the barrier to the ligand's uptake, from the lowest earlier minimum, in eV", "methods_and_checks": ["Plane-wave PAW DFT on slabs in the DFT code, with no zero-point terms. A learned potential proposed the structures, r²SCAN+rVV10 converged them, and any other method is a single point on those. This sort of step hasn't been checked against measurements. In a related check of 14 measured bonds of H, O, Cl and I atoms to metals, r²SCAN+rVV10 overbound by a mean 12% (28% in the four with a halogen), where RPBE erred by 5%. RPBE has no dispersion term, so can put a state that dispersion binds, as it does a large adsorbed molecule, far too high. The methods' agreement is therefore also counted without it. Each member's path starts from just one arrangement. So a difference of several tenths of an eV, or as much as a barrier itself, may only reflect the side from which the ligand comes, or a missed path."], "members": [{"member": "0", "note": "The barrier counts from before a move of 2.9 Å to the path's start, whose own saddle wasn't located. ", "r²SCAN+rVV10": 0.12, "rev-vdW-DF2": 0.02, "RPBE": -0.02}, {"member": "1", "note": "Its own record lists a doubt. The barrier counts from before a move of 2.9 Å to the path's start, whose own saddle wasn't located. ", "r²SCAN+rVV10": 0.13, "rev-vdW-DF2": 0.06, "RPBE": 0.02}, {"member": "2", "note": "The barrier counts from before a move of 1.4 Å to the path's start, whose own saddle wasn't located. Its path ends 0.23 eV above the lowest adsorbed product found. ", "r²SCAN+rVV10": 0.26, "rev-vdW-DF2": 0.17, "RPBE": 0.13}], "agreement": {"margin": 0.03, "all methods but RPBE": {"on_each_member's_sign": {"agree": 2, "disagree": 0, "too_close_to_tell": 1}, "on_each_pair's_order": {"agree": 2, "disagree": 0, "too_close_to_tell": 1}}, "all methods": {"on_each_member's_sign": {"agree": 1, "disagree": 0, "too_close_to_tell": 2}, "on_each_pair's_order": {"agree": 2, "disagree": 0, "too_close_to_tell": 1}}, "rev-vdW-DF2 against r²SCAN+rVV10": {"on_each_member's_sign": {"agree": 2, "disagree": 0, "too_close_to_tell": 1}, "on_each_pair's_order": {"agree": 2, "disagree": 0, "too_close_to_tell": 1}, "mean_difference": -0.0867, "mean_absolute_difference_as_percent_of_the_mean_size": 51.0, "mean_absolute_difference_in_changes_between_members_as_percent_of_their_mean_size": 21.4}, "RPBE against r²SCAN+rVV10": {"on_each_member's_sign": {"agree": 1, "disagree": 0, "too_close_to_tell": 2}, "on_each_pair's_order": {"agree": 2, "disagree": 0, "too_close_to_tell": 1}, "mean_difference": -0.127, "mean_absolute_difference_as_percent_of_the_mean_size": 74.5, "mean_absolute_difference_in_changes_between_members_as_percent_of_their_mean_size": 21.4}}}, {"quantity": "the reaction energy of the ligand's uptake, to the lowest adsorbed product found, in eV", "methods_and_checks": ["Plane-wave PAW DFT on slabs in the DFT code, with no zero-point terms. A learned potential proposed the structures, r²SCAN+rVV10 converged them, and any other method is a single point on those. This sort of step hasn't been checked against measurements. In a related check of 14 measured bonds of H, O, Cl and I atoms to metals, r²SCAN+rVV10 overbound by a mean 12% (28% in the four with a halogen), where RPBE erred by 5%. RPBE has no dispersion term, so can put a state that dispersion binds, as it does a large adsorbed molecule, far too high. The methods' agreement is therefore also counted without it."], "members": [{"member": "0", "r²SCAN+rVV10": -1.23, "rev-vdW-DF2": -1.14, "RPBE": -1.52}, {"member": "1", "note": "Its own record lists a doubt.", "r²SCAN+rVV10": -0.33, "rev-vdW-DF2": -0.43, "RPBE": -0.55}, {"member": "2", "r²SCAN+rVV10": -0.1, "rev-vdW-DF2": -0.22, "RPBE": -0.38}], "agreement": {"margin": 0.03, "all methods but RPBE": {"on_each_member's_sign": {"agree": 3, "disagree": 0}, "on_each_pair's_order": {"agree": 3, "disagree": 0}}, "all methods": {"on_each_member's_sign": {"agree": 3, "disagree": 0}, "on_each_pair's_order": {"agree": 3, "disagree": 0}}, "rev-vdW-DF2 against r²SCAN+rVV10": {"on_each_member's_sign": {"agree": 3, "disagree": 0}, "on_each_pair's_order": {"agree": 3, "disagree": 0}, "mean_difference": -0.0433, "mean_absolute_difference_as_percent_of_the_mean_size": 18.7, "mean_absolute_difference_in_changes_between_members_as_percent_of_their_mean_size": 18.6}, "RPBE against r²SCAN+rVV10": {"on_each_member's_sign": {"agree": 3, "disagree": 0}, "on_each_pair's_order": {"agree": 3, "disagree": 0}, "mean_difference": -0.263, "mean_absolute_difference_as_percent_of_the_mean_size": 47.6, "mean_absolute_difference_in_changes_between_members_as_percent_of_their_mean_size": 6.2}}}, {"quantity": "the desorption energy of the lowest adsorbed product found, in eV", "methods_and_checks": ["Plane-wave PAW DFT on slabs in the DFT code, with no zero-point terms. A learned potential proposed the structures, r²SCAN+rVV10 converged them, and any other method is a single point on those. This sort of step hasn't been checked against measurements. In a related check of 14 measured bonds of H, O, Cl and I atoms to metals, r²SCAN+rVV10 overbound by a mean 12% (28% in the four with a halogen), where RPBE erred by 5%. RPBE has no dispersion term, so can put a state that dispersion binds, as it does a large adsorbed molecule, far too high. The methods' agreement is therefore also counted without it."], "members": [{"member": "0", "r²SCAN+rVV10": 2.86, "rev-vdW-DF2": 2.31, "RPBE": 1.97}, {"member": "1", "note": "Its own record lists a doubt.", "r²SCAN+rVV10": 3.19, "rev-vdW-DF2": 2.93, "RPBE": 2.25}, {"member": "2", "r²SCAN+rVV10": 1.82, "rev-vdW-DF2": 1.67, "RPBE": 0.74}], "agreement": {"margin": 0.03, "all methods but RPBE": {"on_each_member's_sign": {"agree": 3, "disagree": 0}, "on_each_pair's_order": {"agree": 3, "disagree": 0}}, "all methods": {"on_each_member's_sign": {"agree": 3, "disagree": 0}, "on_each_pair's_order": {"agree": 3, "disagree": 0}}, "rev-vdW-DF2 against r²SCAN+rVV10": {"on_each_member's_sign": {"agree": 3, "disagree": 0}, "on_each_pair's_order": {"agree": 3, "disagree": 0}, "mean_difference": -0.32, "mean_absolute_difference_as_percent_of_the_mean_size": 12.2, "mean_absolute_difference_in_changes_between_members_as_percent_of_their_mean_size": 29.2}, "RPBE against r²SCAN+rVV10": {"on_each_member's_sign": {"agree": 3, "disagree": 0}, "on_each_pair's_order": {"agree": 3, "disagree": 0}, "mean_difference": -0.97, "mean_absolute_difference_as_percent_of_the_mean_size": 37.0, "mean_absolute_difference_in_changes_between_members_as_percent_of_their_mean_size": 13.9}}}, {"quantity": "the reaction energy, to the product in the gas, in eV", "methods_and_checks": ["Plane-wave PAW DFT on slabs in the DFT code, with no zero-point terms. A learned potential proposed the structures, r²SCAN+rVV10 converged them, and any other method is a single point on those. This sort of step hasn't been checked against measurements. In a related check of 14 measured bonds of H, O, Cl and I atoms to metals, r²SCAN+rVV10 overbound by a mean 12% (28% in the four with a halogen), where RPBE erred by 5%. RPBE has no dispersion term, so can put a state that dispersion binds, as it does a large adsorbed molecule, far too high. The methods' agreement is therefore also counted without it."], "members": [{"member": "0", "r²SCAN+rVV10": 1.64, "rev-vdW-DF2": 1.17, "RPBE": 0.45}, {"member": "1", "note": "Its own record lists a doubt.", "r²SCAN+rVV10": 2.86, "rev-vdW-DF2": 2.5, "RPBE": 1.7}, {"member": "2", "r²SCAN+rVV10": 1.72, "rev-vdW-DF2": 1.44, "RPBE": 0.36}], "agreement": {"margin": 0.03, "all methods but RPBE": {"on_each_member's_sign": {"agree": 3, "disagree": 0}, "on_each_pair's_order": {"agree": 3, "disagree": 0}}, "all methods": {"on_each_member's_sign": {"agree": 3, "disagree": 0}, "on_each_pair's_order": {"agree": 2, "disagree": 1}}, "rev-vdW-DF2 against r²SCAN+rVV10": {"on_each_member's_sign": {"agree": 3, "disagree": 0}, "on_each_pair's_order": {"agree": 3, "disagree": 0}, "mean_difference": -0.37, "mean_absolute_difference_as_percent_of_the_mean_size": 17.8, "mean_absolute_difference_in_changes_between_members_as_percent_of_their_mean_size": 15.6}, "RPBE against r²SCAN+rVV10": {"on_each_member's_sign": {"agree": 3, "disagree": 0}, "on_each_pair's_order": {"agree": 2, "disagree": 1}, "mean_difference": -1.24, "mean_absolute_difference_as_percent_of_the_mean_size": 59.6, "mean_absolute_difference_in_changes_between_members_as_percent_of_their_mean_size": 16.4}}}]}